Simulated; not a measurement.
{"material": "amorphous Sn₅₆Zn₂₅In₁₉ oxide", "family": "amorphous oxide semiconductors", "design": {"base": "Sn", "second": "Zn", "second_percent": 25, "third": "In", "third_percent": 19, "fourth": null, "fourth_percent": 0}, "nominal_atomic_percent": {"In": 7.16, "O": 62.34, "Sn": 21.09, "Zn": 9.42}, "method": "One cell of this glass, which learned potentials quenched from the melt and DFT then relaxed. One cell's values scatter about the glass's. Springs kept the hot anions from pairing. So fast a quench leaves more disorder than a real glass has, and the composition may really crystallise or unmix. VASP then calculated the cells in r²SCAN+rVV10 at one k-point, without spin. A cell counts as relaxed if no force is over 0.15 eV/Å. A learned potential proposes how the ions follow a strain or a field, and directions in which it slides are pinned. That can leave one cell's modulus a fifth too high. The moduli are Voigt's averages, an upper bound. Neighbours are counted within 1.32 times the cation's usual distance to its three nearest anions, and their means are over the cations. The mean bond length averages each kind of bond's median. The formation energy is from the elements' crystals and molecules, whose runs had their own cutoff and k-meshes, with no correction. The electrons' responses are plain r²SCAN's. ε∞ is from our DFT code, by perturbation theory on a 3×3×3 mesh, with the cells as VASP had relaxed them. The ions' part of κ is VASP's, with Born charges from a finite field at one k-point. The spectrum is VASP's, of independent electrons on a 3×3×3 mesh, with the empty bands raised by HSE06's shift. Tauc's line is fitted where α is 30,000 to 200,000 per cm, and no gap is given where it ends well below the cells' lowest transitions. The index is at 633 nm, from our DFT code's ε∞, with that spectrum's dispersion.", "check_against_measurements": {"summary": "Against measurements on dense films and bulk glasses of oxides and oxynitrides, this method's mean error, and its root-mean-square error in a change, were: density 1% low and 5% (45 cases); Young's modulus 18% low and 21% (29 cases); index 1% high and 3% (34 cases); dielectric constant κ 3% low and 37% (76 cases); Tauc gap 13% low and 23% (31 cases, and 1 with no value). Over amorphous materials of all sorts, they were 1% high and 2% for 50 bond lengths, and 1% high and 13% for 53 coordination numbers. No formation energy or thermal conductivity was compared. Those cases had ε∞ from VASP's finite field at one k-point, so the index and κ with our DFT code's ε∞ haven't been compared with measurements.", "properties": {"density": {"bar": "met", "least_change_taken_as_resolved": "12%"}, "Young's modulus": {"bar": "missed, with an error in a change of 21% (23% among films), against a bar of 11% and 64% for predicting no change", "least_change_taken_as_resolved": "26%"}, "refractive index": {"bar": "missed, with an error in a change of 4.1% among films, against a bar of 3.5% and 19% for predicting no change", "least_change_taken_as_resolved": "7%"}, "dielectric constant κ": {"bar": "missed, with an error in a change of 37% (45% among films), against a bar of 15% and 90% for predicting no change", "least_change_taken_as_resolved": "57%"}, "mean bond length": {"bar": "missed, with an error in a change of 2.7% among films, against a bar of 2% and 22% for predicting no change", "least_change_taken_as_resolved": "4%"}, "mean coordination number": {"bar": "missed, with an error in a change of 13% (15% among films), against a bar of 10% and 69% for predicting no change", "least_change_taken_as_resolved": "17%"}}}, "atoms_in_the_cell": {"In": 8, "O": 63, "Sn": 21, "Zn": 9}, "density_g_per_cm3": 6.55, "youngs_modulus_gpa": 126.068, "mean_coordination": 5.553, "mean_bond_length_angstrom": 2.078, "formation_energy_ev_per_atom": -1.727, "static_dielectric_constant": 16.25, "refractive_index": 2.167, "bulk_modulus_gpa": 118.047, "shear_modulus_gpa": 47.681, "electronic_dielectric_constant": 4.402, "hse06_gap_between_levels_at_gamma_ev": 2.065, "failures": [], "structure_from_the_learned_potential": {"cubic_cell_side_angstrom": 10.839, "positions_angstrom": {"In": [[3.302, 10.7, 9.674], [0.594, 2.01, 3.978], [8.921, 1.353, 9.425], [6.015, 3.137, 2.715], [0.188, 7.599, 10.814], [9.158, 3.325, 1.389], [5.501, 10.828, 4.281], [2.775, 0.009, 6.175]], "O": [[8.84, 7.226, 10.695], [10.82, 4.3, 0.463], [9.494, 9.984, 2.222], [4.907, 2.627, 0.937], [2.046, 7.235, 6.305], [8.491, 3.132, 8.067], [7.498, 8.59, 8.034], [1.063, 7.295, 8.862], [0.015, 2.461, 8.838], [2.143, 3.204, 4.655], [6.144, 3.086, 6.933], [4.456, 1.538, 3.361], [3.765, 8.385, 9.916], [9.709, 0.12, 7.89], [5.08, 10.2, 8.402], [9.594, 2.094, 3.118], [0.222, 6.766, 1.859], [8.895, 7.308, 4.282], [6.39, 6.671, 9.961], [3.817, 9.34, 5.096], [9.644, 5.924, 8.134], [4.044, 7.894, 2.72], [4.268, 0.117, 0.664], [2.876, 5.944, 0.859], [4.8, 4.367, 9.281], [3.859, 4.514, 6.448], [7.942, 4.444, 5.214], [1.4, 4.59, 7.417], [2.555, 5.943, 3.843], [6.693, 9.306, 5.265], [10.114, 9.503, 10.587], [6.343, 9.359, 0.001], [2.148, 1.901, 7.155], [1.671, 0.798, 10.539], [10.036, 8.626, 6.422], [4.043, 1.794, 8.803], [1.042, 9.033, 3.727], [6.831, 5.535, 7.609], [0.03, 4.295, 3.298], [10.169, 1.644, 0.423], [2.345, 3.375, 1.515], [8.192, 4.929, 2.404], [9.04, 10.489, 4.831], [5.128, 4.19, 4.222], [7.797, 4.364, 10.609], [6.66, 1.861, 9.49], [7.415, 2.057, 1.68], [0.009, 5.76, 5.462], [7.09, 1.76, 4.414], [7.399, 0.73, 6.941], [2.391, 3.86, 9.855], [4.685, 7.505, 7.622], [2.303, 9.853, 7.941], [5.724, 6.698, 4.819], [5.51, 5.182, 1.588], [0.897, 0.416, 5.431], [1.43, 0.861, 2.408], [1.677, 9.024, 0.683], [4.593, 1.032, 5.986], [10.063, 2.584, 5.916], [8.053, 0.212, 0.058], [6.652, 10.525, 2.503], [7.316, 7.742, 1.957]], "Sn": [[2.812, 7.93, 8.153], [9.363, 5.426, 4.039], [8.387, 9.792, 6.639], [1.284, 5.132, 1.925], [0.245, 1.326, 7.114], [6.163, 0.728, 0.54], [5.628, 1.171, 7.777], [5.748, 8.433, 9.203], [0.043, 7.006, 7.073], [8.333, 0.602, 3.158], [8.278, 9.106, 0.672], [2.586, 8.026, 4.084], [6.765, 3.967, 8.92], [3.126, 3.478, 8.07], [8.043, 2.552, 6.054], [1.008, 2.678, 10.673], [1.931, 4.983, 5.524], [3.986, 4.315, 0.322], [0.425, 10.575, 1.078], [7.313, 6.058, 0.843], [5.952, 4.998, 5.914]], "Zn": [[10.113, 8.881, 4.26], [4.665, 6.056, 3.157], [3.967, 2.67, 4.892], [3.255, 1.409, 1.82], [8.062, 6.8, 8.724], [3.286, 7.979, 0.953], [5.275, 8.241, 5.999], [10.287, 4.151, 8.029], [7.124, 7.912, 3.849]]}}, "structure_relaxed_by_dft": {"cubic_cell_side_angstrom": 10.828, "positions_angstrom": {"In": [[3.294, 10.686, 9.665], [0.59, 2.026, 3.983], [8.912, 1.347, 9.42], [6.002, 3.145, 2.705], [0.185, 7.582, 10.794], [9.139, 3.321, 1.385], [5.506, 10.826, 4.28], [2.776, 0.005, 6.158]], "O": [[8.836, 7.208, 10.694], [10.811, 4.305, 0.475], [9.487, 9.967, 2.23], [4.903, 2.624, 0.921], [2.05, 7.235, 6.28], [8.475, 3.132, 8.061], [7.495, 8.575, 8.025], [1.064, 7.284, 8.846], [0.014, 2.447, 8.837], [2.143, 3.209, 4.666], [6.126, 3.084, 6.924], [4.457, 1.533, 3.344], [3.762, 8.373, 9.896], [9.696, 0.108, 7.885], [5.075, 10.183, 8.385], [9.575, 2.109, 3.128], [0.223, 6.775, 1.87], [8.891, 7.304, 4.28], [6.381, 6.645, 9.949], [3.815, 9.33, 5.078], [9.644, 5.909, 8.126], [4.042, 7.889, 2.71], [4.264, 0.107, 0.664], [2.867, 5.947, 0.843], [4.789, 4.37, 9.269], [3.86, 4.549, 6.456], [7.923, 4.436, 5.202], [1.408, 4.58, 7.418], [2.549, 5.94, 3.827], [6.691, 9.303, 5.268], [10.1, 9.494, 10.576], [6.34, 9.334, 10.82], [2.153, 1.883, 7.165], [1.67, 0.799, 10.532], [10.025, 8.617, 6.411], [4.042, 1.791, 8.803], [1.046, 9.047, 3.693], [6.829, 5.535, 7.599], [0.035, 4.294, 3.301], [10.155, 1.639, 0.437], [2.348, 3.381, 1.528], [8.18, 4.93, 2.405], [9.042, 10.494, 4.834], [5.114, 4.182, 4.219], [7.785, 4.347, 10.612], [6.649, 1.857, 9.481], [7.403, 2.058, 1.682], [0.008, 5.74, 5.464], [7.076, 1.752, 4.415], [7.394, 0.726, 6.939], [2.391, 3.836, 9.846], [4.677, 7.484, 7.608], [2.295, 9.842, 7.926], [5.717, 6.693, 4.81], [5.503, 5.176, 1.583], [0.897, 0.416, 5.416], [1.416, 0.877, 2.409], [1.68, 9.014, 0.665], [4.592, 1.032, 5.978], [10.056, 2.588, 5.933], [8.042, 0.211, 0.064], [6.648, 10.506, 2.499], [7.306, 7.736, 1.962]], "Sn": [[2.807, 7.921, 8.137], [9.348, 5.418, 4.042], [8.377, 9.78, 6.63], [1.286, 5.138, 1.932], [0.251, 1.309, 7.113], [6.153, 0.736, 0.539], [5.623, 1.167, 7.771], [5.744, 8.411, 9.185], [0.041, 6.998, 7.058], [8.329, 0.605, 3.161], [8.266, 9.097, 0.678], [2.581, 8.024, 4.065], [6.754, 3.97, 8.916], [3.125, 3.467, 8.056], [8.029, 2.548, 6.052], [0.998, 2.676, 10.67], [1.943, 4.992, 5.526], [3.975, 4.311, 0.322], [0.428, 10.558, 1.08], [7.308, 6.054, 0.845], [5.935, 4.996, 5.91]], "Zn": [[10.101, 8.88, 4.234], [4.659, 6.046, 3.156], [3.96, 2.658, 4.877], [3.244, 1.396, 1.818], [8.066, 6.786, 8.707], [3.296, 7.982, 0.943], [5.266, 8.232, 5.988], [10.275, 4.129, 7.983], [7.114, 7.911, 3.852]]}}, "run_times": ["r²SCAN response to a field in our DFT code, 4 runs (98 to 101 atoms): 27 to 35 s each on one H100."]}